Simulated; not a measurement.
{"formula": "Sr2Ca(PO4)2", "space_group": "R-3m", "property": "elastic stiffness", "method": {"name": "r²SCAN, from the stresses under strains of about 1% with the atoms relaxed, at 0 K", "program": "dft", "known_error": "In our tests of r²SCAN on semiconductors and insulators without moments, the bulk modulus was typically 6% from the measured one (167 crystals), and the shear modulus 4%, mostly too high (57)."}, "notes": ["The constants are the independent ones, in Voigt's notation, with x along a and y in the plane of a and b.", "The first three moduli are a polycrystal's, as Hill's means of Reuss's and Voigt's bounds, and they give the sound speeds and the Debye temperature. The hydrostatic bulk modulus is a single crystal's, in the limit of zero pressure. The minimum conductivity is Cahill's estimate of what vibrations alone would carry in the same solid fully disordered, at high temperature, and isn't the crystal's.", "An elastically stable crystal can still have unstable vibrations.", "The remaining notes are on the crystal's structure and ground state.", "The gap in r²SCAN is typically 20 to 30% too narrow, by our tests."], "structure": {"cell": {"a": 5.348, "c": 19.52}, "sites": [["Sr", "6c", 0, 0, 0.2049], ["Ca", "3a", 0, 0, 0], ["P", "6c", 0, 0, 0.4037], ["O", "6c", 0, 0, 0.3258], ["O", "18h", 0.1576, 0.8424, 0.5696]], "relaxed_in": "r²SCAN", "starting_structure": "a calculated one, made by putting other elements into a structure from the Materials Project or the Crystallography Open Database and relaxing it with the learned potential PET-OMat"}, "values": {"bulk_modulus_GPa": 101, "shear_modulus_GPa": 50.9, "young_modulus_GPa": 131, "poisson_ratio": 0.28, "elastically_stable": true, "elastic_constants_GPa": {"C11": 167, "C12": 68.4, "C13": 56.7, "C33": 217, "C44": 44.3, "C14": -5.5}, "density_g_per_cm3": 4.18, "hydrostatic_bulk_modulus_GPa": 101, "bulk_modulus_bounds_GPa": [101, 102], "shear_modulus_bounds_GPa": [49.7, 52.2], "universal_anisotropy_index": 0.26, "bulk_over_shear_modulus": 1.99, "young_moduli_along_x_y_z_GPa": [132, 132, 189], "linear_compressibilities_along_x_y_z_per_TPa": [3.59, 3.59, 2.74], "longitudinal_sound_speed_km_per_s": 6.37, "transverse_sound_speed_km_per_s": 3.49, "mean_sound_speed_km_per_s": 3.89, "debye_temperature_K": 501, "minimum_lattice_thermal_conductivity_W_per_m_K": 1.4}, "ground_state": {"method": "r²SCAN", "program": "dft", "energy_above_hull_meV_per_atom": 14, "magnetic_order": "none"}, "run_times": {"this_property": ["r²SCAN relaxation in a fixed cell for the elastic constants, 5 runs (13 atoms, 196 k-points): from 6 s (2 steps) to 24 s (5 steps) on 16 vCPUs, summing to 68 s."]}}